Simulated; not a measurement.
{"formula": "TlTaWO6", "space_group": "Ima2", "property": "band gap", "method": {"name": "HSE06, without phonons or spin–orbit coupling, but for the values that name the coupling", "program": "dft"}, "notes": ["HSE06's band edges were sought on its k-mesh, at points where the ground state's bands lie at or near their edges, and where its own levels pointed to a narrower gap. So a place that symmetry doesn't fix is usually taken from those bands, and is only rough.", "The change that spin–orbit coupling makes to the gap is from HSE06 made self-consistent with it.", "Coordinates of k are in the reciprocal axes of the conventional cell."], "caution": "The crystal's structure or ground state is in some doubt; see the notes after the results.", "values": {"band_gap_eV": 4.68, "gap_type": "indirect, but nearly direct", "valence_top_at": "zone-boundary point k = (0, 1, 0)", "conduction_bottom_at": "near k = (0.55, 0, 0)", "least_direct_gap_eV": 4.71, "least_direct_gap_at": "near k = (0.63, 0.06, 0.01)", "band_gap_with_spin_orbit_eV": 4.56, "gap_type_with_spin_orbit": "indirect", "least_direct_gap_with_spin_orbit_eV": 4.59}, "structure": {"cell": {"a": 7.339, "b": 10.179, "c": 7.562}, "sites": [["Tl", "4b", 0.25, 0.1465, 0], ["Ta", "4a", 0, 0, 0.3906], ["W", "4b", 0.25, 0.7429, 0.1666], ["O", "4b", 0.25, 0.0673, 0.3701], ["O", "4b", 0.25, 0.6809, 0.3839], ["O", "8c", 0.0686, 0.629, 0.696], ["O", "8c", 0.0696, 0.6291, 0.0648]], "relaxed_in": "r²SCAN", "starting_structure": "a calculated one from the Materials Project"}, "ground_state": {"method": "r²SCAN", "program": "dft", "energy_above_hull_meV_per_atom": 0, "band_gap_eV": 3.75, "band_gap_with_spin_orbit_eV": 3.62, "magnetic_order": "none"}, "notes_on_the_results": {"notes": ["The remaining notes are on the crystal's structure and ground state.", "The crystal's relaxation moved far from the starting structure."], "on_the_method": {"known_error": "In our tests on 35 oxides of early transition metals to which it gave over 4 eV, HSE06's gap was always wider than the measured one, mostly an edge of absorption, by 1.0 eV on average."}}, "run_times": {"this_property": ["HSE06 single point with band energies, 2 runs (18 atoms): 32 s (3×3×3 k-mesh, bands at 10 k-points) and 36 s (16 k-points, bands at 3 k-points) on 16 vCPUs (Intel Xeon).", "HSE06+SOC single point with band energies (18 atoms, 16 k-points, bands at 3 k-points): 4.1 min on 16 vCPUs (Intel Xeon).", "Together these used 83 vCPU-minutes."]}}